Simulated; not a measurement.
{"formula": "SiC", "space_group": "F-43m", "property": "the optical frequencies, with the atoms that move in each", "method": {"name": "lattice dynamics at Γ, starting from the crystal as relaxed in SCAN", "program": "VASP 6.6.1", "run_in": "SCAN", "as_run": ["VASP calculated the vibrations at Γ from displacements in SCAN, for the relaxed crystal."], "in_general": "The harmonic frequencies at the zone centre of the primitive cell are calculated in the ground state's own method and magnetic order, for a metal or an insulator. They leave out the longitudinal shift, anharmonicity and the rest of the zone, so they can't show that a crystal is stable. Against 15 or more crystals' measurements, r²SCAN's and HSE06's highest frequency was typically 2 or 3% off, more if soft. Our DFT code gives the force constants, or VASP the forces on displaced atoms, from which our own scripts take them. The scripts impose the crystal's symmetry and the acoustic sum rule, and find the modes."}, "notes": ["VASP calculated the vibrations at Γ from displacements in SCAN, for the relaxed crystal."], "values": {"lowest_optical_vibration_at_Γ_in_cm⁻¹": 798, "highest_vibration_at_Γ_without_the_longitudinal_shift_in_cm⁻¹": 798}, "structure": {"cell": {"a": 4.352}, "sites": [["Si", "4a", 0, 0, 0], ["C", "4c", 0.25, 0.25, 0.25]], "relaxed_in": "SCAN", "starting_structure": "a measured one from the Crystallography Open Database"}, "notes_on_the_results": {"notes": ["Optical vibrations at Γ in cm⁻¹: 798 (×3). Its kinetic energy is 70% C and 30% Si. In a polar crystal these are the transverse frequencies.", "Each element's frequency in cm⁻¹, if one of its atoms moved in every primitive cell, all in step, with the other atoms held, as a root mean square over sites and directions: Si 437 and C 668. That leaves out the forces between an atom and its own copies, the nearest 3.1 Å away, so an atom that moved alone could be far faster. The root mean square of all the frequencies at Γ, with the three acoustic ones as zero, is 564 cm⁻¹."]}, "run_times": {"this_calculation": ["VASP, SCAN forces in one displaced cell for Γ phonons, 4 runs (2 atoms, 432 k-points): 11 to 18 s each on 16 vCPUs (AMD EPYC), summing to 60 s."]}}